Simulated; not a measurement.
{"formula": "HgZnS2", "space_group": "Pmn2_1", "property": "point defect", "of": {"defect": "Al on Zn's site"}, "method": {"name": "HSE06 supercell at one k-point, with the atoms held where r²SCAN left them after a search in PBEsol, and corrected for its size", "program": "VASP 6.6.1, with our DFT code for the band gap and the permittivities, and pydefect 0.10.1 for the correction"}, "notes": ["Charges from +1 to −1 were calculated, in a supercell of 48 atoms whose images lie 9.6 Å apart. There, at one mean-value k-point, away from Γ, VASP relaxed eleven defect structures with PBEsol, and then, with r²SCAN, the best at each charge that the defect held. A relaxation stops, often at its first step in the second functional, once it is predicted to gain under 4 meV more in the first or 8 meV in the second, and that gain is counted. One that runs out of steps may have up to 50 meV left. The size correction (after Kumagai and Oba) uses a static permittivity of 12.1 to 14.9 by axis.", "Only the nearest neighbours are listed, so longer bonds may be left out.", "A shallow level's depth isn't the hybrid's own, since the model takes its mass and permittivity from the study in r²SCAN."], "caution": "Some of these results are doubtful; see the notes after them.", "values": {"host_band_gap_eV": 1.49, "stable_charges": [1, 0], "transition_levels": [{"charges": "+1/0", "above_valence_band_eV": 1.48, "below_conduction_band_eV": 0.01, "kind": "shallow donor"}]}, "structure": {"cell": {"a": 3.957, "b": 7.012, "c": 6.495}, "sites": [["Hg", "2a", 0, 0.1002, 0], ["Zn", "2a", 0, 0.4212, 0.4962], ["S", "2a", 0, 0.1066, 0.6062], ["S", "2a", 0, 0.4409, 0.1331]], "relaxed_in": "r²SCAN", "starting_structure": "a calculated one from the Alexandria database"}, "ground_state": {"method": "r²SCAN", "program": "our DFT code", "energy_above_hull_meV_per_atom": 39, "magnetic_order": "none"}, "notes_on_the_results": {"notes": ["VASP then ran HSE06 on two of the defect's structures and on the perfect cell, with the atoms held. Those are the states that were stable in r²SCAN or might become so, and the hybrid hasn't tested any other charge. The valence-band top is the perfect cell's highest level, moved by r²SCAN's step from its k-point to the true top, and the gap of 1.5 eV is HSE06's by our DFT code. These values leave out spin–orbit coupling, which hardly changes the ground state's gap.", "As the Fermi level rises through the gap, the defect's charge goes from +1 to 0. (+1/0) is shallow: no deeper state of its electron was found, and a hydrogen-like model with a calculated band mass of 0.14 free-electron masses binds it by roughly 0.01 eV. No negative state was found to be stable in the gap.", "Counting from the valence-band top, the study from r²SCAN's energies, in the same gap, has (+1/0) shallow, about 0.01 eV from the conduction-band bottom by a hydrogen-like model.", "At a charge of +1, it has 4 S at 2.24 to 2.30 Å, where Zn had 4 S at 2.32 to 2.37 Å.", "In HSE06 some of the charge is in a band at a charge of 0, so that state is left out.", "At a charge of −1 the extra electrons spread widely from each of the search's usual starting structures that settled in PBEsol, whose conduction band lies too low. So four distorted starting structures were relaxed again at a k-point where that band lies 0.77 eV higher. The lowest structure that kept those electrons localised was relaxed in r²SCAN at the usual k-point, and kept them there too.", "These further numbers aren't settled. A state at a charge of 0 isn't counted, since some of the charge is in a band. If it is counted, then by HSE06's own states, at +1 and 0, (+1/0) lies 0.73 eV inside the conduction band. The energy of so spread an electron depends on the cell. At its one k-point, the perfect crystal's lowest empty level lies 0.96 eV above the conduction-band bottom, and the electron gains up to 0.12 eV by exchange with itself.", "The remaining notes are on the crystal's structure and ground state.", "Another structure of this formula, one built by analogy in space group P-4m2, lies 5 meV per atom below the crystal.", "Without spin–orbit coupling, a narrow gap in r²SCAN of a compound of Sb, Te, Hg or Tl can be too wide as well as too narrow."], "on_the_method": {"known_error": "Twenty donors' levels were 0.13 eV from measured ones on average, but the eight deeper than 0.1 eV were 0.3 off and the worst 1.2."}}, "run_times": {"this_property": ["Our DFT code, r²SCAN single point (8 atoms, 54 k-points): 9 s on 4 vCPUs (Intel Xeon).", "Our DFT code, HSE06 single point (8 atoms, 108 k-points): 96 s on 16 vCPUs (Intel Xeon).", "Our DFT code, r²SCAN single point with band energies (8 atoms, 108 k-points, bands at 4 k-points): 12 s on 4 vCPUs (Intel Xeon).", "Our DFT code, r²SCAN DFPT Γ-point phonons, permittivity and Born charges with their ground state (8 atoms, 128 k-points, further k-points of its own for the field's response): 47 s on 16 vCPUs (Intel Xeon).", "pydefect, finite-size charge corrections, 12 runs: 2 to 3 s each on 4 vCPUs, summing to 29 s.", "Its runs, timed or not, include those on the perfect crystal, and the semilocal search for the defect's structures."]}}